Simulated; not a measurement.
{"formula": "CeAu2Al2", "space_group": "P4/nmm", "property": "altermagnetism and spin splitting", "method": {"name": "r²SCAN", "program": "dft", "known_error": "Its classing of a given order agreed with a second analysis for all 137 antiferromagnets in our tests, so it is as sure as the calculated order and structure."}, "notes": ["These values belong to the calculated collinear order, which may well not be the real one, and another order would have others.", "The values leave out spin–orbit coupling.", "The remaining notes are on the crystal's structure and ground state.", "r²SCAN leaves the 4f electron of trivalent Ce at the Fermi level, which can make an insulator a metal. A partly filled 4f shell has several states in r²SCAN, and a calculation can end in one that is up to 0.1 eV per atom above the lowest.", "r²SCAN can give a metal moments that are too large, or that the real one lacks, and can choose the wrong order."], "values": {"is_altermagnet": false, "largest_spin_moment_within_a_sphere_μB": 1.0}, "structure": {"origin_choice": 2, "cell": {"a": 4.429, "c": 10.401}, "sites": [["Ce", "2c", 0.25, 0.25, 0.2502], ["Au", "2a", 0.75, 0.25, 0], ["Au", "2c", 0.25, 0.25, 0.6295], ["Al", "2b", 0.75, 0.25, 0.5], ["Al", "2c", 0.25, 0.25, 0.8708]], "relaxed_in": "r²SCAN", "starting_structure": "a calculated one from the Materials Project"}, "ground_state": {"method": "r²SCAN", "program": "dft", "energy_above_hull_meV_per_atom": 0, "magnetic_order": "antiferromagnetic"}, "notes_on_the_results": {"notes": ["In the calculated order, spins are opposed in all of the Ce–Ce pairs at 4.43 Å and in half at 6.07 Å. The real crystal's pattern can be another.", "It isn't an altermagnet, since a translation takes one spin's atoms to the other's, which makes the two spins' bands the same at every k-point. None of the orders that were searched is one."]}}